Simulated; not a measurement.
{"material": "amorphous Si₆₈Al₁₈Ca₁₄ oxynitride with 25% N", "nominal_atomic_percent": {"Al": 6.99, "Ca": 5.44, "N": 15.28, "O": 45.85, "Si": 26.42}, "how_its_cells_were_made": "The learned potential PET-MAD-S 1.6 cooled 6 melts of about 99 atoms (starting temperature 3600 to 4400 K) at 79 to 96 K/ps, with its pressure corrected to DFT's, to 45% of their starting temperature, and then to 300 K in a few ps. VASP, in r²SCAN+rVV10 without spin, then relaxed each glass's atoms and volume at 0 K. Springs kept the hot anions from pairing. So fast a quench leaves more disorder than a real glass has, and the composition may really crystallise or unmix.", "cell": "Number 2 of 6. One cell's values scatter about the glass's.", "atoms_in_the_cell": {"Al": 7, "Ca": 6, "N": 15, "O": 46, "Si": 26}, "structure": {"method": "A learned potential's quench, last relaxed in r²SCAN+rVV10 by our DFT code.", "cubic_cell_side_angstrom": 10.727, "positions_angstrom": {"Al": [[4.66, 9.56, 2.97], [4.35, 0.0, 0.26], [3.04, 4.97, 4.53], [10.2, 4.84, 2.56], [2.26, 10.53, 3.0], [5.51, 2.31, 4.62], [6.62, 5.24, 1.95]], "Ca": [[2.42, 3.04, 9.76], [7.15, 9.87, 8.56], [4.47, 9.58, 5.98], [1.44, 7.85, 4.55], [8.72, 2.21, 0.58], [8.84, 7.08, 7.18]], "N": [[1.13, 7.76, 0.15], [6.6, 5.95, 3.74], [4.09, 5.62, 6.9], [2.3, 0.48, 7.31], [8.91, 10.13, 4.11], [5.68, 1.23, 0.49], [3.1, 9.29, 9.46], [1.7, 1.48, 2.55], [5.82, 9.42, 0.48], [0.16, 3.77, 3.94], [6.92, 5.74, 7.04], [1.58, 5.49, 5.77], [6.88, 6.69, 0.78], [2.58, 4.12, 2.99], [2.59, 6.63, 8.76]], "O": [[7.99, 7.88, 9.18], [9.75, 3.29, 9.35], [0.2, 6.5, 2.49], [8.02, 0.25, 10.35], [4.94, 10.54, 7.97], [5.1, 7.74, 8.09], [7.12, 3.81, 5.2], [4.37, 7.29, 10.65], [3.38, 1.02, 9.81], [1.93, 2.23, 5.08], [5.13, 7.88, 2.56], [0.46, 5.38, 9.5], [10.07, 7.93, 5.42], [8.2, 3.05, 7.39], [10.35, 1.34, 7.87], [5.15, 2.39, 2.94], [8.48, 4.72, 2.9], [5.5, 7.56, 5.51], [1.3, 10.35, 0.58], [8.39, 5.31, 9.57], [3.6, 10.31, 1.79], [9.51, 6.69, 0.36], [4.36, 3.8, 5.14], [7.5, 0.31, 2.2], [10.67, 3.73, 6.84], [10.0, 4.21, 0.93], [3.68, 6.52, 4.11], [4.0, 3.27, 0.74], [3.26, 9.58, 4.09], [6.01, 9.87, 4.0], [0.72, 2.14, 0.02], [4.78, 5.38, 1.92], [8.27, 9.34, 6.69], [9.68, 8.82, 1.71], [0.06, 10.25, 6.15], [6.99, 1.36, 4.71], [4.33, 1.27, 5.59], [2.41, 5.22, 0.45], [5.69, 3.36, 7.36], [6.72, 3.61, 1.21], [9.27, 5.34, 5.33], [10.04, 0.7, 1.83], [0.55, 9.76, 8.82], [0.74, 9.67, 3.27], [3.12, 3.01, 7.32], [2.65, 7.95, 6.47]], "Si": [[3.44, 4.57, 1.61], [5.51, 6.61, 6.9], [5.62, 7.78, 0.87], [6.86, 0.04, 0.71], [4.33, 3.97, 6.77], [10.53, 7.52, 1.28], [3.86, 7.74, 9.18], [9.46, 9.41, 5.6], [0.8, 1.09, 1.17], [9.96, 10.05, 2.76], [1.68, 6.27, 10.14], [5.26, 6.87, 3.97], [7.88, 5.05, 4.39], [0.09, 4.58, 5.45], [3.47, 0.01, 8.54], [1.58, 2.84, 3.55], [9.74, 2.83, 7.81], [1.46, 9.28, 10.11], [0.61, 0.08, 7.54], [9.82, 4.73, 10.14], [2.54, 6.44, 6.98], [2.91, 1.71, 6.24], [8.04, 6.77, 10.31], [7.07, 4.08, 6.85], [7.34, 0.08, 3.83], [5.43, 2.61, 1.37]]}}, "density": {"method": "The volume that VASP's r²SCAN+rVV10 gave after the learned potential's quench.", "known_error": "It was 4% from the measured density (root mean square) in 45 oxide glasses and dense films.", "g_per_cm3": 2.83}, "thermal_conductivity": {"method": "Calculated by the harmonic theory of Allen and Feldman, in r²SCAN+rVV10 without spin, by our plane-wave PAW DFT code. That relaxed the cell's atoms again at its volume, to 0.003 eV/Å, and found its force constants by perturbation theory, at 500 eV and Γ. They were interpolated to 4×4×4 wavevectors, with the long-ranged forces of the Born charges. A mode's diffusivity sums its couplings to the others by the heat flux, and we gave that sum's delta function a Gaussian's standard deviation of 1.5 meV, which is four spacings of the lower half of the modes. The modes have Bose–Einstein statistics, and the structure is frozen at every temperature. Anharmonicity, the long free paths of sound waves, any electrons' heat and a film's interfaces are left out.", "known_error": "It usually reads low, and it failed its check on films. For about 55 bulk oxide glasses at room temperature, it gave a median 0.8 of the measured value, and 0.65 to 1.1 for eight in ten. About a quarter of those were measured as diffusivities, which we multiplied by our own heat capacities. For 19 oxide and nitride films the median was 0.8 too, but that range was 0.5 to 1.6, and it predicted the changes between one laboratory's films no better than assuming none. In–Zn and In–Ga–Zn oxides read 0.45 to 0.75, and no oxide of Hf or Zr could be checked. Other temperatures are nearly unchecked, and the cold values can be much lower still, as Si₃N₄'s was at 100 K.", "at_300_k_w_per_m_k": 1.07, "along_x_y_and_z_at_300_k_w_per_m_k": [1.1, 1.02, 1.09], "by_temperature_w_per_m_k": {"100 K": 0.481, "150 K": 0.706, "200 K": 0.868, "250 K": 0.985, "300 K": 1.07, "400 K": 1.19, "500 K": 1.26, "600 K": 1.3}}, "dielectric_response": {"method": "Perturbation theory in r²SCAN+rVV10 by our DFT code, on a shifted 2×2×2 mesh, with the ions' part from the harmonic modes at Γ. One soft mode can dominate that part in a cell.", "known_error": "These weren't themselves checked against measurements. In 356 oxide cells both constants were a median 2% above those of a method in VASP, whose static constant erred by about 25% against measured oxides. That one was 1.6 to 1.8 times too high for five of nine films with much La or Zr, and only 0.4 to 0.6 of the four highest measured constants, those of Nb₂O₅, SrTa₂O₆, LaLuO₃ and a bismuth borate.", "electronic_dielectric_constant": 2.89, "static_dielectric_constant": 7.44, "mean_born_charges_e": {"Al": 2.73, "Ca": 2.44, "N": -2.16, "O": -1.84, "Si": 3.2}}, "run_times": ["r²SCAN+rVV10 relaxation, perturbation theory with a field and Allen–Feldman sums in our DFT code (100 atoms): 380 s on 16 vCPUs (AMD EPYC)."]}